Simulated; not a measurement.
{"formula": "TlNpWO6", "space_group": "C2/m", "property": "magnetic ground state among collinear orders", "method": {"name": "r²SCAN", "program": "dft", "known_error": "On compounds of Ce, Yb and the actinides in our tests, it told rightly whether a magnet has a net moment or is an antiferromagnet in 29 of 41, and gave moments to 30 of 43 that have no magnetic order."}, "notes": ["The moments are spins alone, and a site's is that within a sphere whose radius is about 0.4 of its atom's shortest bond.", "A label such as Np2 counts that element's sites, in the structure's order.", "The values with spin–orbit coupling rest on a further run, with no atom moved and the spins started along c. All the others leave it out. A small change in an actinide's spin doesn't show that the coupling matters little.", "A partly filled 5f shell has several states in r²SCAN, and a calculation can end in one that is up to 0.1 eV per atom above the lowest, with another gap and another ranking of the magnetic orders. An order of the 5f electrons can distort a crystal far more here than it really does: in our tests it strained a cubic one by 3.5%.", "The moments on neptunium are the spins alone, without the orbital moment, which opposes the spin and is usually as large or larger. The real moments on neptunium, and their order, may be quite different, or they may vanish.", "r²SCAN puts the filled 5f levels of neptunium too high and the empty ones too low, so the real gap may be much wider than r²SCAN's, as it was by 1.5 to 2 eV in our tests of three dioxides.", "The ground state's two gaps alone don't show whether spin–orbit coupling has inverted the bands.", "With spin–orbit coupling a gap in r²SCAN is usually too narrow, unless the bands are inverted, so it needn't be nearer the real one than the gap without."], "caution": "Some of these results are doubtful; see the notes after them.", "values": {"magnetic_order": "ferromagnetic", "kind_of_order_is_decided_in_this_method": true, "net_moment_μB_per_formula_unit": 2.0, "magnetisation_T": 0.15, "site_moments_μB": {"Np2": 1.69, "Np1": 1.77, "O1": -0.09, "O4": -0.05}, "with_spin_orbit": {"sizes_of_spin_moments_μB": {"Np": 1.6}, "net_spin_moment_μB_per_formula_unit": 1.88}, "without_it_on_the_same_k_points": {"sizes_of_spin_moments_μB": {"Np": 1.73}, "net_spin_moment_μB_per_formula_unit": 2.0}, "list_of_orders_from_another_structure_or_filling": [{"order": "parallel spins", "energy_meV_per_magnetic_atom": 0}, {"order": "spins opposed in none of the Np–Np pairs at 3.88 Å, half at 6.57 Å and all at 7.35 Å", "energy_meV_per_magnetic_atom": 1.0}, {"order": "spins opposed in none of the Np–Np pairs at 3.88 Å, all at 6.57 Å and none at 7.35 Å", "energy_meV_per_magnetic_atom": 1.2}, {"order": "spins opposed in all of the Np–Np pairs at 3.88 Å, none at 6.57 Å and none at 7.35 Å", "energy_meV_per_magnetic_atom": 2.7}]}, "structure": {"cell": {"a": 13.286, "b": 7.405, "c": 7.831, "beta": 125.18}, "sites": [["Tl", "4i", 0.3446, 0, 0.4861], ["Np", "2a", 0, 0, 0], ["Np", "2c", 0, 0, 0.5], ["W", "4e", 0.25, 0.25, 0], ["O", "4i", 0.0732, 0, 0.3422], ["O", "4i", 0.2922, 0, 0.0246], ["O", "8j", 0.1271, 0.2207, 0.7116], ["O", "8j", 0.1346, 0.1871, 0.0658]], "relaxed_in": "r²SCAN", "starting_structure": "a calculated one from the Alexandria database"}, "ground_state": {"method": "r²SCAN", "program": "dft", "energy_above_hull_meV_per_atom": 73}, "notes_on_the_results": {"notes": ["By their coarse meshes of k-points, the list's energies can be several meV off.", "The runs in the list of orders had another structure, spin state or filling of the orbitals than the ground state, so their energies don't measure the coupling of its spins.", "The crystal's relaxation moved far from the starting structure.", "The crystal's relaxation began in space group Imma with 18 atoms in the primitive cell, and didn't keep that symmetry.", "This is the lowest state found from nine collinear starts. The list's distances and energies, per Np, are from rougher runs with fewer k-points, on the structure to which parallel spins first relaxed. With the two compared states relaxed and with the full k-points, the best other state (spins opposed in all of the pairs at 3.88 Å, all at 6.57 Å and none at 7.35 Å) lies 18.9 meV per Np higher. The list leaves out further states, from +2.9 up.", "Parallel spins gain 164 meV per Np by a distortion that changes the crystal's symmetry, to which an opposed order led. Much of that gain may come from another filling of the f orbitals, and not from the atoms' moves.", "Another order, which lay 1.0 meV per Np above parallel spins in the rougher runs, has no final run on this state's structure. So their lead may be smaller."]}}